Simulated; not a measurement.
{"title": "Ligand's removal by adsorbed hydrogen, on bare Rh(111): first HF dissociates at a bond to H; and in this step the two parts join again and leave", "sort": "ligand's removal by adsorbed hydrogen", "process": "Steps of this sort occur in the reducing step of a metal's deposition. These molecules and this surface are one of many combinations that were calculated for comparison, and need not be a working process.", "equation": "F* + H* → HF", "notation": "A star marks what is bound to the surface.", "surface": "bare Rh(111), carrying the product of HF → F* + H*", "molecules": ["HF, hydrogen fluoride"], "series": [{"series": "on several surfaces: first HF dissociates at a bond to H; and in this step the two parts join again and leave", "what_changes": "the surface", "here": "bare Rh(111)"}, {"series": "on bare Rh(111): first HL dissociates at a bond to H; and in this step the two parts join again and leave", "what_changes": "the ligand L", "here": "F"}], "method": {"slab": "The slab was cut from the bulk crystal, with 4 atomic layers. The lowest 2 are held at the bulk's places. The cell has r²SCAN+rVV10's own lattice constants. For this record DFT relaxed all but the 32 held atoms of the slab's 66 (Rh₆₄HF), in a periodic cell of 10.71 by 10.71 Å at 120° (0.99 nm²) that is 22.5 Å high.", "dft": "Plane-wave PAW DFT in our DFT code, with a cutoff of 570 eV (around which the plane waves fade out), a 3×3 mesh of k-points centred on Γ, Gaussian smearing of 0.2 eV and a dipole correction. Each gas is one molecule in a box, at the same cutoff. Structures were converged on r²SCAN+rVV10's own forces, to 0.03 eV/Å unless a doubt says otherwise, by our optimiser, in which a learned potential only chooses the next point. Each energy is then a single point with a search for lower electronic states, magnetic ones included. That search keeps the metal's magnetic order.", "search": "Paths were searched with the potential PET-MAD (PET-MAD-S 1.6, learned from r²SCAN without spin), with D3(BJ) added. From 1 choice of reacting atoms it relaxed 189 poses with the bonds half made, tried to climb from 1 of them to saddles, and drove the bonds from 20 other starts, and found 19 paths, repeats included. A second learned potential made 122 further searches for saddles. 7 of the lowest paths were then tried in DFT. The record gives one that runs downhill from the gas if there is one, and otherwise the lowest, preferring those without side reactions. Each saddle has a negative curvature in DFT, and was followed down on both sides. A lower path, or another reaction altogether, may exist.", "zero_point_terms": "They are harmonic, from the vibrations of 8 atoms at and around the reacting bonds, with all the others held. Each is for r²SCAN+rVV10's own states, and needn't suit a method whose value is between others."}, "known_errors": ["Too few measurements were found to check this sort of step. Against the barrier to H₂'s desorption from Cu(111), derived from experiments, r²SCAN+rVV10 was 0.10 eV too high (11% of its size). On the same structures the error was 0.01 eV (1%) in rev-vdW-DF2, 0.01 eV (1%) in RPBE.", "In 97 random steps of this kind, searched with one potential, a second search with twice the tries found a path more than 0.1 eV lower, or one with no barrier, in 16, where barriers averaged 0.9 eV. Three slower ones hadn't ended, and neither search can find a mechanism that wasn't among its routes.", "On our structures, mostly of non-metals, VASP's single points repeated 133 of r²SCAN+rVV10's barriers to 0.008 eV on average (1% of their mean size), and 159 reaction energies to 0.012 eV (1%). A finer k-mesh moved such values by under 0.01 eV on average (under 1%), and by 0.17 eV at most.", "Energies are electronic ones, extrapolated to no smearing, with no zero-point, thermal or entropy terms and no spin–orbit coupling. They hold for this slab and coverage, and the slab's size wasn't varied for this case."], "doubts": ["Some of these results are doubtful; see the notes after them."], "reacting_bonds": {"site_and_mechanism": "from neighbouring sites", "bonds_to_form": ["H66–F65"], "bonds_free_to_break_or_stay": ["H66–Rh55", "H66–Rh56", "H66–Rh60", "F65–Rh49", "F65–Rh52", "F65–Rh53"]}, "outcome": "One saddle was found on the path.", "values": [{"quantity": "barrier", "definition": "The energy of the saddle less that of the surface before the step. The path itself starts 0.06 eV above the latter, and no barrier between those two was calculated.", "eV": {"r²SCAN+rVV10": 0.96, "rev-vdW-DF2": 0.76, "RPBE": 0.65}, "agreement": "The slab's 2 methods with dispersion span 0.20 eV, or 21% of r²SCAN+rVV10's value.", "zero_point_term_to_add_eV": {"r²SCAN+rVV10": -0.07}}, {"quantity": "reverse barrier", "definition": "The energy of the saddle less that of the path's end.", "eV": {"r²SCAN+rVV10": 0.55, "rev-vdW-DF2": 0.55, "RPBE": 0.7}, "agreement": "The slab's 2 methods with dispersion span 0.00 eV, or 0% of r²SCAN+rVV10's value.", "zero_point_term_to_add_eV": {"r²SCAN+rVV10": -0.14}}, {"quantity": "reaction energy", "definition": "The energy of the products apart less that of the surface before the step. It's negative where the step releases energy. The surface after was relaxed from this path's end, and may not be in its lowest form.", "eV": {"r²SCAN+rVV10": 0.68, "rev-vdW-DF2": 0.37, "RPBE": -0.13}, "zero_point_term_to_add_eV": {"r²SCAN+rVV10": 0.05}}, {"quantity": "reaction energy before anything leaves", "definition": "The energy of the path's end less that of the surface before the step.", "eV": {"r²SCAN+rVV10": 0.4, "rev-vdW-DF2": 0.21, "RPBE": -0.05}, "zero_point_term_to_add_eV": {"r²SCAN+rVV10": 0.07}}, {"quantity": "desorption energy of what leaves", "definition": "The energy of the products apart less that of the path's end. It includes the surface's relaxation afterwards, and no barrier to it was searched for.", "eV": {"r²SCAN+rVV10": 0.28, "rev-vdW-DF2": 0.17, "RPBE": -0.08}, "zero_point_term_to_add_eV": {"r²SCAN+rVV10": -0.02}}], "rate_constants": {"about": "log₁₀ of rates in s⁻¹ over one saddle at one site, by harmonic transition-state theory. Each takes its method's energies, and r²SCAN+rVV10's quantum vibrations of the atoms that the zero-point terms cover, with those under 50 cm⁻¹ raised to that. The spread is that of the methods with dispersion. It isn't the whole error, since tunnelling, other paths, anharmonic motion and the other atoms' entropy are left out. None is given where a barrier is too low for the theory, or from a molecule that the method binds by under 3kT. They haven't been checked against measurements, and aren't rates of growth or etching.", "tables": [{"of": "From the surface before the step over the saddle.", "rates": [{"celsius": 100, "log10_per_second": {"r²SCAN+rVV10": 1.2, "rev-vdW-DF2": 3.9, "RPBE": 5.3}, "spread_in_decades": 2.7}, {"celsius": 200, "log10_per_second": {"r²SCAN+rVV10": 3.8, "rev-vdW-DF2": 5.9, "RPBE": 7.1}, "spread_in_decades": 2.1}, {"celsius": 300, "log10_per_second": {"r²SCAN+rVV10": 5.5, "rev-vdW-DF2": 7.3, "RPBE": 8.2}, "spread_in_decades": 1.8}, {"celsius": 400, "log10_per_second": {"r²SCAN+rVV10": 6.8, "rev-vdW-DF2": 8.2, "RPBE": 9.1}, "spread_in_decades": 1.4}]}, {"of": "Backwards from the path's end over the saddle. The molecule can desorb instead, so this doesn't rank gases by how readily they react.", "rates": [{"celsius": 100, "log10_per_second": {"r²SCAN+rVV10": 6.1, "rev-vdW-DF2": 6.2, "RPBE": null}, "spread_in_decades": 0.1}, {"celsius": 200, "log10_per_second": {"r²SCAN+rVV10": 7.2, "rev-vdW-DF2": 7.3, "RPBE": null}, "spread_in_decades": 0.1}, {"celsius": 300, "log10_per_second": {"r²SCAN+rVV10": 8.0, "rev-vdW-DF2": null, "RPBE": null}}, {"celsius": 400, "log10_per_second": {"r²SCAN+rVV10": 8.5, "rev-vdW-DF2": null, "RPBE": null}}]}]}, "notes": ["A separate search over sites and conformers found no product of this equation alone that lies more than 0.05 eV below this path's.", "In rev-vdW-DF2 the atoms' moments differ much from r²SCAN+rVV10's in the surface before the step, the saddle, the path's end and the surface after the step.", "In RPBE the atoms' moments differ much from r²SCAN+rVV10's in the surface before the step, the saddle, the path's end and the surface after the step."], "states": {"about": "All of these are r²SCAN+rVV10's, unless a key names another method. An atom's number is its place in the cell, and a bonded neighbour is any atom within about 1.3 times the sum of the covalent radii, which at a saddle can be a mere contact. Energies count from the surface before the step, with any arriving gas far away. An imaginary wavenumber is from DFT's curvature along a direction that the optimiser's model gave, so its size is a lower limit. Stiff vibrations are the harmonic ones above 1300 cm⁻¹, of the atoms around the reacting bonds alone. Atoms' moments are Hirshfeld's. Where a molecule has no bound empty level, its LUMO is a state of its box. A d band's centre is taken from 10 eV below the Fermi level to 5 eV above. The dipole is the whole cell's, and is positive where its positive end is on top.", "in_order": [{"state": "the surface before the step", "is": "a minimum", "energy_eV": 0.0, "lengths_Å": {"H66–F65": 4.69, "H66–Rh55": 1.84, "H66–Rh56": 1.84, "H66–Rh60": 1.84, "F65–Rh49": 2.22, "F65–Rh52": 2.23, "F65–Rh53": 2.23}, "bonded_neighbours_Å": {"Rh49": "F65 2.22, 9 Rh at 2.60 to 2.74", "Rh52": "F65 2.23, 9 Rh at 2.60 to 2.74", "Rh53": "F65 2.23, 9 Rh at 2.60 to 2.74", "Rh55": "H66 1.84, 9 Rh at 2.63 to 2.73", "Rh56": "H66 1.84, 9 Rh at 2.66 to 2.71", "Rh60": "H66 1.84, 9 Rh at 2.63 to 2.73", "F65": "Rh49 2.22, Rh53 2.23, Rh52 2.23", "H66": "Rh56 1.84, Rh55 1.84, Rh60 1.84"}, "bader_charges_e": {"Rh49": 0.13, "Rh52": 0.12, "Rh53": 0.12, "Rh55": 0.01, "Rh56": 0.03, "Rh60": 0.01, "F65": -0.64, "H66": -0.19}, "moments_muB": {"cell": 0.77, "Rh49": -0.34, "Rh52": -0.34, "Rh53": -0.34, "Rh55": -0.42, "Rh56": -0.43, "Rh60": -0.42, "F65": -0.03, "H66": -0.01}, "work_function_eV": 5.41, "d_band_centres_from_the_fermi_level_eV": {"Rh49": -2.0, "Rh52": -2.01, "Rh53": -2.01, "Rh55": -2.04, "Rh56": -2.02, "Rh60": -2.04}, "cell's_moment_by_method_muB": {"r²SCAN+rVV10": 0.8, "rev-vdW-DF2": 0.0, "RPBE": 0.0}, "dipole_e_Å": -0.1}, {"state": "the path's start", "is": "a minimum", "energy_eV": 0.06, "lengths_Å": {"H66–F65": 3.27, "H66–Rh55": 3.29, "H66–Rh56": 1.83, "H66–Rh60": 1.84, "F65–Rh49": 4.39, "F65–Rh52": 2.21, "F65–Rh53": 3.55}, "other_bonds_since_the_reactants": "Rh51–F65, Rh56–F65 and Rh57–H66 formed"}, {"state": "the saddle", "is": "a saddle", "energy_eV": 0.96, "lengths_Å": {"H66–F65": 1.4, "H66–Rh55": 2.81, "H66–Rh56": 2.13, "H66–Rh60": 1.7, "F65–Rh49": 5.39, "F65–Rh52": 3.74, "F65–Rh53": 3.54}, "angles_deg": {"Rh55–H66–F65": 98, "Rh56–H66–F65": 68, "Rh60–H66–F65": 158, "Rh49–F65–H66": 122, "Rh52–F65–H66": 117, "Rh53–F65–H66": 98}, "imaginary_wavenumber_per_cm": 659, "bonded_neighbours_Å": {"Rh49": "9 Rh at 2.65 to 2.69", "Rh52": "9 Rh at 2.64 to 2.69", "Rh53": "9 Rh at 2.64 to 2.70", "Rh55": "9 Rh at 2.63 to 2.71", "Rh56": "F65 2.08, 9 Rh at 2.65 to 2.71", "Rh60": "H66 1.70, 9 Rh at 2.65 to 2.72", "F65": "Rh56 2.08", "H66": "Rh60 1.70"}, "bader_charges_e": {"Rh49": -0.05, "Rh52": -0.03, "Rh53": -0.02, "Rh55": 0.0, "Rh56": 0.22, "Rh60": -0.12, "F65": -0.62, "H66": 0.24}, "moments_muB": {"cell": 0.79, "Rh49": -0.46, "Rh52": -0.44, "Rh53": -0.45, "Rh55": -0.46, "Rh56": -0.2, "Rh60": -0.25, "F65": 0.0, "H66": 0.0}, "work_function_eV": 5.59, "dipole_e_Å": -0.2}, {"state": "the path's end", "is": "a minimum", "energy_eV": 0.4, "lengths_Å": {"H66–F65": 0.94, "H66–Rh55": 3.35, "H66–Rh56": 2.61, "H66–Rh60": 2.73, "F65–Rh49": 5.57, "F65–Rh52": 3.99, "F65–Rh53": 3.85}, "stiff_vibrations_per_cm": [3755], "bonded_neighbours_Å": {"Rh49": "9 Rh at 2.65 to 2.68", "Rh52": "9 Rh at 2.65 to 2.69", "Rh53": "9 Rh at 2.65 to 2.69", "Rh55": "9 Rh at 2.65 to 2.69", "Rh56": "9 Rh at 2.66 to 2.69", "Rh60": "9 Rh at 2.65 to 2.69", "F65": "H66 0.94", "H66": "F65 0.94"}, "bader_charges_e": {"Rh49": -0.05, "Rh52": -0.04, "Rh53": -0.04, "Rh55": -0.05, "Rh56": 0.04, "Rh60": -0.12, "F65": -0.74, "H66": 0.7}, "moments_muB": {"cell": 0.55, "Rh49": -0.46, "Rh52": -0.46, "Rh53": -0.46, "Rh55": -0.45, "Rh56": -0.43, "Rh60": -0.4, "F65": -0.01, "H66": 0.0}, "work_function_eV": 5.28, "dipole_e_Å": -0.03}, {"state": "the surface after the step", "is": "a minimum", "bonded_neighbours_Å": {"Rh49": "9 Rh at 2.66 to 2.68", "Rh52": "9 Rh at 2.66 to 2.68", "Rh53": "9 Rh at 2.66 to 2.68", "Rh55": "9 Rh at 2.66 to 2.68", "Rh56": "9 Rh at 2.66 to 2.68", "Rh60": "9 Rh at 2.66 to 2.68"}, "bader_charges_e": {"Rh49": -0.05, "Rh52": -0.05, "Rh53": -0.05, "Rh55": -0.05, "Rh56": -0.05, "Rh60": -0.05}, "moments_muB": {"cell": 0.5, "Rh49": -0.46, "Rh52": -0.46, "Rh53": -0.46, "Rh55": -0.46, "Rh56": -0.46, "Rh60": -0.46}, "work_function_eV": 5.22, "cell's_moment_by_method_muB": {"r²SCAN+rVV10": 0.5, "rev-vdW-DF2": 0.0, "RPBE": 0.0}, "dipole_e_Å": 0.01}, {"state": "the leaving gas", "is": "a molecule of HF", "lengths_Å": {"H66–F65": 0.92}, "stiff_vibrations_per_cm": [4095], "bonded_neighbours_Å": {"F65": "H66 0.92", "H66": "F65 0.92"}, "bader_charges_e": {"F65": -0.72, "H66": 0.72}, "homo_lumo_gap_eV": {"r²SCAN+rVV10": 9.73}}]}, "structures": {"about": "Positions in Å of the reacting groups and the atoms that hold them, with the vacuum along +z. The slab is periodic in its plane, so two bonded atoms may be printed a cell apart. The minima and saddles are r²SCAN+rVV10's.", "the path's start": "Rh49 0.00 6.19 12.50; Rh51 2.68 1.52 12.51; Rh52 1.31 3.88 12.51; Rh53 2.67 6.22 12.49; Rh55 5.38 1.52 12.49; Rh56 4.03 3.87 12.54; Rh57 5.37 6.22 12.53; Rh60 6.73 3.86 12.53; F65 2.60 3.05 14.10; H66 5.38 4.66 13.49", "the saddle": "Rh49 -0.01 6.18 12.50; Rh51 2.67 1.53 12.50; Rh52 1.32 3.86 12.49; Rh53 2.66 6.20 12.49; Rh55 5.36 1.52 12.50; Rh56 3.99 3.87 12.54; Rh57 5.36 6.20 12.50; Rh60 6.70 3.85 12.55; F65 4.43 3.94 14.57; H66 5.65 3.95 13.88", "the path's end": "Rh49 0.00 6.19 12.50; Rh51 2.68 1.54 12.50; Rh52 1.33 3.87 12.50; Rh53 2.68 6.19 12.50; Rh55 5.36 1.54 12.50; Rh56 4.01 3.87 12.52; Rh57 5.36 6.19 12.50; Rh60 6.71 3.86 12.50; F65 4.36 3.90 15.09; H66 5.26 3.96 14.81"}, "notes_on_the_results": {"doubts": ["In r²SCAN+rVV10 this slab is slightly lower with weak magnetic moments, which are probably an artefact of the functional."]}, "run_times": ["search for the lowest product with the learned potential PET-MAD and D3(BJ), 2 runs (66 atoms): 114 to 182 s each on 16 vCPUs (AMD EPYC).", "first guesses at the step's saddles with the learned potential PET-MAD and D3(BJ), 2 runs (66 atoms): 112 to 467 s each on 16 vCPUs (AMD EPYC).", "relaxations with a learned potential, and not DFT, 2 runs (64 to 66 atoms): 6 to 24 s each on one shared H100.", "checks of the proposed structures with the learned potential PET-MAD and D3(BJ), 3 runs (66 atoms): 17 to 46 s each on 8 vCPUs (AMD EPYC, Intel Xeon).", "r²SCAN+rVV10 relaxation in our DFT code, with the learned potential PET-MAD choosing the steps, 10 runs (64 to 66 atoms): 93 to 2,003 s each on 16 vCPUs (AMD EPYC, AMD EPYC 9755, Intel Xeon).", "r²SCAN+rVV10 single point in our DFT code, with a search for lower electronic states, 13 runs (64 to 66 atoms): 345 to 6,674 s each on 16 vCPUs (AMD EPYC, AMD EPYC 9755, Intel Xeon, Intel Xeon 6975P-C).", "r²SCAN+rVV10 relaxation of a molecule in our DFT code, with the learned potential PET-MAD choosing the steps, 2 runs (2 atoms): 13 to 25 s each on 8 vCPUs (AMD EPYC, Intel Xeon).", "r²SCAN+rVV10 single point of a molecule in our DFT code, with a search for lower electronic states, 2 runs (2 atoms): 13 to 37 s each on 8 vCPUs (AMD EPYC, Intel Xeon).", "search for the step's paths with the learned potential PET-MAD and D3(BJ) (66 atoms): 1,655 s on 16 vCPUs (AMD EPYC).", "searches for saddles and their ends with a learned potential, and not DFT, 3 runs (66 atoms): 2 to 36 s each on one shared H100.", "turning groups about their bonds, with no energies: 2 s on 4 vCPUs (AMD EPYC).", "r²SCAN+rVV10 search for saddles and their ends in our DFT code, with the learned potential PET-MAD choosing the steps (66 atoms): 16,392 s on 16 vCPUs (Intel Xeon).", "rev-vdW-DF2 single point of a molecule in our DFT code, with a search for lower electronic states (2 atoms): 23 s on 8 vCPUs (AMD EPYC).", "RPBE single point of a molecule in our DFT code, with a search for lower electronic states (2 atoms): 16 s on 8 vCPUs (AMD EPYC).", "rev-vdW-DF2 single point in our DFT code, with a search for lower electronic states (66 atoms): 223 s on 16 vCPUs (AMD EPYC).", "RPBE single point in our DFT code, with a search for lower electronic states (66 atoms): 478 s on 16 vCPUs (Intel Xeon).", "rev-vdW-DF2 single points on 3 structures in our DFT code, with a search for lower electronic states (66 atoms): 1,421 s on 16 vCPUs (AMD EPYC).", "RPBE single points on 3 structures in our DFT code, with a search for lower electronic states (66 atoms): 702 s on 16 vCPUs (Intel Xeon).", "r²SCAN+rVV10 force constants by finite differences in our DFT code, 4 runs (64 to 66 atoms): 2,379 to 6,395 s each on 16 vCPUs (AMD EPYC, Intel Xeon).", "r²SCAN+rVV10 force constants by finite differences in our DFT code (2 atoms): 54 s on 8 vCPUs (AMD EPYC)."]}